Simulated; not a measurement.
{"material": "amorphous SiO₂/largely crystalline HfO₂ with an oxide layer of 75% P and 25% Dy", "family": "dipole layers between amorphous silica and largely crystalline hafnia", "design": {"dopant": "Dy", "codopant": "P", "share": 75}, "added_cations_1e14_per_cm2": {"Dy": 1.81, "P": 5.44}, "method": "Learned potentials made this structure. NEP89 quenched the two films, and PET-MAD relaxed them, and then, with every mass set to 25 u, melted the middle of the stack at 5000 K, held it at 3200 K for 4.5 ps, cooled it to 1400 K in 9 ps and then to 100 K, and relaxed it. r²SCAN in our DFT code at 500 eV (PAW, Γ point, dipole correction) then relaxed it for up to 12 steps, towards 0.12 eV/Å. Atoms tagged 0 stayed where the potentials put them, and those tagged 2 moved as one body. The undoped stacks' and crystalline oxides' values were calculated beforehand in our DFT code, with the same PAW files. A threshold shift is the vacuum step of a blank, which is the same stack with a layer of HfO₂, less this stack's. The learned potential is poor for open 4f shells, so it melted Y in place of Dy, and only the DFT relaxation tells the two apart. There Dy is trivalent, with its 4f electrons held in the core, so their levels are left out of the gap. In trials with P alone, no chain of bonds joined the silica to the hafnia in 3 of 16 cells. The shift of such a cell is that of two separate faces with the oxide between them, and not of a bonded gate stack.", "check_against_measurements": "This method missed its check: for six elements, differences between mean shifts were 0.32 V off, where 0.25 was allowed and predicting no change gives 0.44. That supports a large change's direction, and not its size. The other quantities are unchecked. Measured with Dy alone, in other stacks: about −0.25 V from a 1 nm cap, of which an unknown share reached the interface (Van Elshocht et al., Journal of Vacuum Science and Technology B 27, 209, 2009). No measured shift was compared for P.", "limits": "There is no silicon channel, gate metal or fixed charge, and the layer was put at the interface by hand. The potentials have no explicit long-range electrostatics. PET-MAD's energies favour large dipoles more than r²SCAN's do, so it probably exaggerates differences between layers. The slab's free faces can set its gap. The melt's height is fixed by an assumed volume for each oxide, which the added thickness mostly repeats.", "note": "This is one small glass. Its step scatters from glass to glass by 0.6 to 1.2 V, depending on the layer, so only the mean of many is a prediction. A state's shares are as our DFT code divides it among the atoms, and another division would give other shares.", "caution": "Some of these results are doubtful; see the notes after them.", "zero_of_the_shifts": "The blank only adds HfO₂ to HfO₂, which should shift nothing, yet its vacuum step lies 0.26 ± 0.05 V from that of the stack with no layer, for an unknown cause. So the zero of these shifts is unsure by about that much, and those from the blank were mostly more negative than the measured ones.", "threshold_shift_of_all_cells_V": {"mean": -0.463, "standard_error": 0.103, "cells": 126, "mean_from_the_stack_with_no_layer": -0.189}, "r2SCAN": {"vacuum_step_hafnia_less_silica_eV": -1.171, "slab_gap_eV": 4.292, "highest_filled_state_shares": {"O": 0.96, "Si": 0.0, "Hf": 0.04, "Dy": 0.0, "P": 0.0}, "lowest_empty_state_shares": {"O": 0.44, "Si": 0.0, "Hf": 0.53, "Dy": 0.02, "P": 0.0}, "threshold_shift_V": 0.203, "largest_force_left_eV_per_angstrom": 0.114, "dopants": {"Dy": {"effective_coordination_number": 5.43, "oxygen_bond_angstrom": 2.277, "share_of_its_oxygens_on_Si": 0.0, "share_of_its_oxygens_on_Hf": 0.67}, "P": {"effective_coordination_number": 3.87, "oxygen_bond_angstrom": 1.533, "share_of_its_oxygens_on_Si": 0.1, "share_of_its_oxygens_on_Hf": 0.52}}, "Si_O_Si_bridges": 46, "oxygens_on_one_Si": 4, "O_O_bonds": 0}, "structure_from_the_learned_potentials": {"cell_angstrom": [10.5, 10.5, 30.0], "elements": "O O O Si O O Si O O Si Si Si O O Si Si O Si O Si O Si Si Si O O Si O Si O O O Si Si O O Si O O Si O O Si O O O O O O O O O O Si O Si Si O O Si O O O O O O O O Si O O O O Hf Hf O O O O O O O O Hf Hf O O Hf O O O Hf O O O O Hf Hf O O O O Hf O Hf O O O Hf O Hf Hf O O O O O Hf Hf Hf O O O Hf Hf O O Hf O Hf O O O Hf O Hf O O O O Hf O Hf O O O Dy P O P O O O O P P O O O O P O P Dy O O O O O O", "tags": "01101111001111000100001000001101110101111011110100001100111001111000101021211221222121121211111111222211122221221211122112212211122222112112221111111111111111111111111111", "positions_angstrom": [[9.99, 1.163, 5.296], [7.002, 0.146, 12.873], [5.869, 9.403, 10.948], [6.334, 0.602, 7.086], [10.202, 8.372, 9.243], [7.979, 5.38, 12.407], [8.349, 3.912, 12.924], [0.72, 9.665, 11.17], [8.33, 4.993, 7.788], [7.31, 4.896, 9.052], [0.529, 1.508, 9.022], [3.776, 7.43, 9.282], [8.387, 9.915, 10.527], [1.571, 2.436, 9.869], [10.016, 8.405, 7.676], [2.273, 7.023, 6.906], [2.165, 5.665, 6.008], [7.91, 6.742, 11.527], [5.89, 4.426, 8.372], [10.462, 2.546, 6.085], [2.137, 4.033, 8.077], [7.879, 7.685, 5.862], [3.768, 4.901, 11.05], [8.198, 4.75, 6.172], [9.816, 9.944, 7.176], [5.176, 10.099, 6.534], [4.969, 8.501, 6.756], [7.59, 0.715, 6.067], [6.265, 1.531, 13.42], [7.368, 6.216, 10.037], [8.616, 7.689, 7.3], [4.284, 3.362, 10.756], [9.339, 3.205, 10.352], [9.762, 8.978, 10.68], [2.608, 6.528, 8.431], [7.836, 3.64, 9.949], [9.007, 10.452, 5.851], [2.533, 6.582, 14.353], [2.2, 4.888, 10.673], [6.844, 10.43, 10.086], [3.276, 0.638, 10.799], [3.49, 7.952, 6.311], [6.266, 9.175, 12.545], [9.301, 7.596, 11.44], [9.664, 1.672, 9.91], [4.826, 1.679, 12.666], [8.546, 9.016, 5.099], [9.458, 3.255, 11.963], [6.987, 0.029, 8.451], [0.841, 7.789, 6.955], [8.214, 6.169, 5.329], [1.482, 3.083, 5.724], [4.364, 6.247, 10.284], [4.52, 1.726, 11.074], [6.249, 7.796, 6.018], [5.566, 3.624, 6.973], [1.462, 4.012, 9.54], [6.967, 7.717, 12.41], [1.39, 0.136, 8.943], [2.477, 4.132, 6.492], [10.492, 2.224, 7.668], [7.136, 2.883, 13.142], [5.947, 1.321, 10.346], [2.949, 8.641, 10.013], [5.326, 9.04, 13.877], [5.664, 2.043, 7.286], [4.088, 3.887, 6.345], [4.992, 8.235, 8.345], [2.12, 10.024, 10.305], [6.736, 4.058, 5.925], [10.364, 4.303, 9.68], [9.41, 3.754, 5.742], [3.593, 0.305, 22.887], [8.909, 0.106, 20.83], [2.181, 5.562, 23.372], [5.562, 0.059, 20.24], [2.287, 9.371, 21.228], [8.802, 2.063, 24.852], [8.803, 9.059, 24.853], [1.883, 4.017, 19.675], [1.066, 0.312, 23.087], [6.317, 3.813, 23.087], [0.744, 9.063, 24.899], [8.337, 3.782, 20.593], [10.097, 0.311, 24.479], [0.357, 2.641, 18.076], [9.657, 5.236, 19.669], [2.182, 9.062, 23.372], [8.112, 2.726, 18.699], [8.802, 5.563, 24.854], [9.988, 10.431, 16.534], [1.135, 2.13, 19.894], [7.885, 0.113, 18.944], [7.727, 5.604, 21.306], [7.573, 1.776, 21.183], [5.696, 0.572, 17.578], [5.902, 9.929, 15.624], [9.306, 1.333, 17.795], [8.845, 7.306, 22.895], [3.552, 9.06, 24.845], [8.845, 0.307, 22.896], [0.743, 2.063, 24.9], [1.133, 9.087, 19.576], [4.367, 8.396, 19.634], [0.573, 4.771, 18.297], [6.318, 0.314, 23.087], [3.592, 3.809, 22.889], [1.064, 3.812, 23.084], [4.845, 7.312, 24.474], [10.128, 8.852, 20.892], [7.433, 9.063, 23.38], [2.18, 2.063, 23.372], [7.654, 9.05, 21.225], [5.991, 2.062, 24.9], [2.818, 2.093, 16.019], [0.718, 3.171, 15.15], [10.022, 2.438, 20.876], [4.844, 0.311, 24.472], [10.097, 3.811, 24.478], [3.689, 0.906, 17.414], [2.672, 1.946, 21.242], [1.067, 7.311, 23.086], [6.318, 7.313, 23.089], [6.366, 1.757, 19.333], [4.845, 3.812, 24.473], [5.992, 5.562, 24.901], [4.728, 5.795, 15.045], [6.273, 9.012, 18.872], [2.502, 0.276, 19.015], [7.432, 2.063, 23.379], [3.55, 2.06, 24.843], [3.552, 5.563, 24.844], [0.745, 5.561, 24.899], [10.097, 7.311, 24.478], [4.304, 2.137, 19.065], [8.721, 7.235, 20.573], [3.594, 7.308, 22.888], [5.726, 8.426, 17.053], [10.451, 0.387, 19.355], [8.842, 3.81, 22.896], [7.432, 5.563, 23.381], [5.992, 9.064, 24.9], [3.679, 0.202, 20.783], [6.213, 3.606, 20.175], [9.911, 8.046, 15.998], [4.107, 5.993, 20.459], [3.7, 7.594, 16.177], [9.402, 9.524, 15.422], [9.857, 9.686, 14.05], [3.568, 5.511, 14.131], [3.823, 9.893, 16.162], [7.386, 7.476, 19.192], [9.73, 4.557, 16.7], [9.102, 4.197, 14.353], [0.316, 7.806, 17.238], [3.601, 7.024, 19.472], [10.052, 7.959, 18.573], [8.991, 2.278, 15.95], [7.881, 9.516, 15.681], [1.51, 8.769, 17.381], [9.709, 3.552, 15.594], [2.938, 4.031, 14.465], [2.185, 3.436, 15.704], [4.067, 3.864, 20.545], [5.977, 1.329, 14.983], [2.084, 7.252, 19.697], [3.987, 5.247, 12.652], [2.194, 4.342, 16.876], [3.78, 6.544, 18.037], [0.9, 6.422, 17.126]]}, "structure_after_r2SCAN": {"cell_angstrom": [10.5, 10.5, 30.0], "elements": "O O O Si O O Si O O Si Si Si O O Si Si O Si O Si O Si Si Si O O Si O Si O O O Si Si O O Si O O Si O O Si O O O O O O O O O O Si O Si Si O O Si O O O O O O O O Si O O O O Hf Hf O O O O O O O O Hf Hf O O Hf O O O Hf O O O O Hf Hf O O O O Hf O Hf O O O Hf O Hf Hf O O O O O Hf Hf Hf O O O Hf Hf O O Hf O Hf O O O Hf O Hf O O O O Hf O Hf O O O Dy P O P O O O O P P O O O O P O P Dy O O O O O O", "tags": "01101111001111000100001000001101110101111011110100001100111001111000101021211221222121121211111111222211122221221211122112212211122222112112221111111111111111111111111111", "positions_angstrom": [[9.99, 1.163, 5.296], [6.939, 0.054, 12.812], [5.874, 9.287, 10.858], [6.334, 0.602, 7.086], [10.205, 8.355, 9.24], [8.01, 5.297, 12.387], [8.321, 3.809, 12.899], [0.726, 9.638, 11.156], [8.33, 4.993, 7.788], [7.31, 4.896, 9.052], [0.527, 1.468, 9.002], [3.786, 7.412, 9.271], [8.393, 9.859, 10.532], [1.565, 2.397, 9.847], [10.016, 8.405, 7.676], [2.273, 7.023, 6.906], [2.165, 5.665, 6.008], [7.951, 6.674, 11.526], [5.89, 4.426, 8.372], [10.462, 2.546, 6.085], [2.137, 4.033, 8.077], [7.879, 7.685, 5.862], [3.799, 4.828, 10.96], [8.198, 4.75, 6.172], [9.816, 9.944, 7.176], [5.176, 10.099, 6.534], [4.969, 8.501, 6.756], [7.59, 0.715, 6.067], [6.217, 1.439, 13.385], [7.374, 6.193, 10.041], [8.616, 7.689, 7.3], [4.293, 3.288, 10.647], [9.317, 3.144, 10.326], [9.773, 8.929, 10.693], [2.608, 6.528, 8.431], [7.827, 3.613, 9.92], [9.007, 10.452, 5.851], [2.558, 6.341, 14.23], [2.216, 4.839, 10.656], [6.858, 10.367, 10.073], [3.274, 0.595, 10.764], [3.49, 7.952, 6.311], [6.238, 9.07, 12.456], [9.34, 7.521, 11.421], [9.65, 1.617, 9.869], [4.786, 1.645, 12.638], [8.546, 9.016, 5.099], [9.414, 3.128, 11.94], [6.987, 0.029, 8.451], [0.841, 7.789, 6.955], [8.214, 6.169, 5.329], [1.482, 3.083, 5.724], [4.384, 6.2, 10.231], [4.516, 1.673, 11.039], [6.249, 7.796, 6.018], [5.566, 3.624, 6.973], [1.452, 3.974, 9.534], [7.005, 7.65, 12.389], [1.393, 0.098, 8.918], [2.477, 4.132, 6.492], [10.492, 2.224, 7.668], [7.092, 2.797, 13.129], [5.963, 1.244, 10.374], [2.951, 8.606, 10.008], [5.245, 8.893, 13.731], [5.664, 2.043, 7.286], [4.088, 3.887, 6.345], [4.992, 8.235, 8.345], [2.118, 9.986, 10.284], [6.736, 4.058, 5.925], [10.355, 4.257, 9.702], [9.41, 3.754, 5.742], [3.662, -0.124, 22.652], [8.943, -0.322, 20.59], [2.249, 5.132, 23.137], [5.618, -0.285, 20.013], [2.311, 8.952, 20.979], [8.87, 1.634, 24.617], [8.872, 8.63, 24.618], [1.972, 3.656, 19.525], [1.134, -0.117, 22.852], [6.385, 3.384, 22.852], [0.812, 8.634, 24.664], [8.419, 3.383, 20.376], [10.166, -0.118, 24.244], [0.467, 2.308, 17.883], [9.763, 4.896, 19.5], [2.25, 8.632, 23.137], [8.194, 2.358, 18.486], [8.871, 5.134, 24.619], [9.972, 10.076, 16.311], [1.22, 1.768, 19.69], [7.946, -0.264, 18.702], [7.785, 5.195, 21.071], [7.658, 1.371, 20.95], [5.745, 0.278, 17.374], [5.935, 9.692, 15.475], [9.404, 1.008, 17.589], [8.913, 6.877, 22.66], [3.62, 8.63, 24.61], [8.914, -0.122, 22.661], [0.812, 1.633, 24.665], [1.178, 8.712, 19.318], [4.412, 8.027, 19.461], [0.715, 4.476, 18.145], [6.386, -0.115, 22.852], [3.661, 3.38, 22.654], [1.133, 3.382, 22.849], [4.914, 6.882, 24.239], [10.17, 8.436, 20.618], [7.502, 8.634, 23.145], [2.248, 1.634, 23.137], [7.692, 8.643, 20.979], [6.06, 1.633, 24.665], [2.816, 1.792, 15.755], [0.754, 3.019, 14.958], [10.11, 2.078, 20.654], [4.913, -0.118, 24.237], [10.166, 3.382, 24.243], [3.737, 0.665, 17.202], [2.761, 1.52, 21.014], [1.135, 6.882, 22.851], [6.387, 6.884, 22.854], [6.426, 1.403, 19.096], [4.914, 3.382, 24.238], [6.06, 5.132, 24.666], [4.76, 5.57, 14.95], [6.346, 8.639, 18.689], [2.582, -0.087, 18.78], [7.5, 1.634, 23.144], [3.619, 1.631, 24.608], [3.62, 5.134, 24.609], [0.813, 5.131, 24.664], [10.166, 6.882, 24.243], [4.369, 1.852, 18.819], [8.785, 6.792, 20.311], [3.663, 6.878, 22.652], [5.753, 8.154, 16.869], [10.516, 0.023, 19.147], [8.911, 3.381, 22.661], [7.501, 5.133, 23.146], [6.06, 8.635, 24.665], [3.734, -0.246, 20.562], [6.299, 3.212, 19.991], [9.951, 7.707, 15.727], [4.156, 5.606, 20.222], [3.685, 7.378, 16.012], [9.412, 9.182, 15.178], [9.874, 9.393, 13.814], [3.619, 5.296, 14.02], [3.846, 9.627, 16.006], [7.452, 7.084, 18.941], [9.774, 4.24, 16.657], [9.089, 4.051, 14.327], [0.363, 7.44, 16.957], [3.66, 6.648, 19.246], [10.105, 7.576, 18.292], [9.092, 1.992, 15.754], [7.891, 9.159, 15.414], [1.554, 8.416, 17.114], [9.754, 3.317, 15.484], [2.998, 3.801, 14.288], [2.239, 3.172, 15.505], [4.156, 3.475, 20.363], [5.94, 1.148, 14.938], [2.127, 6.845, 19.43], [4.083, 5.105, 12.553], [2.299, 4.016, 16.726], [3.873, 6.219, 17.808], [0.976, 6.073, 16.829]]}, "notes_on_the_results": {"known_limit": "Where our DFT code holds a lanthanide's 4f shell in the core, it uses pslibrary's PAW files with an added f projector. That projector was set by agreement with VASP, so a repeat in VASP isn't wholly independent. "}, "run_times": ["melt and quench of 2 cells with the learned potential PET-MAD, 64 runs (170 atoms): 3,767 to 6,128 s each on 4 vCPUs (AMD EPYC).", "r²SCAN relaxation in our DFT code, 128 runs (170 atoms): 126 to 942 s each on 16 vCPUs (AMD EPYC, Intel Xeon).", "HSE06 single point in our DFT code, 4 runs (170 atoms): 458 to 932 s each on 16 vCPUs (AMD EPYC, Intel Xeon)."]}